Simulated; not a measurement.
{"formula": "Li2SrSiO4", "space_group": "I-42m", "property": "refractive index and optical absorption", "method": {"name": "r²SCAN by independent particles, moved to HSE06's gap, without excitons, local fields, phonons or spin–orbit coupling", "program": "dft", "known_error": "In our tests on 54 crystals with direct gaps over 1.2 eV, it missed the refractive index measured below the gap by 3% on average, while Abbe numbers were about a quarter too high, and absorption near the edge was often only half the measured."}, "notes": ["The onsets share the error of HSE06's gap. In our tests on 19 crystals other than halides to which it gave over 6 eV, HSE06 missed the measured gap, mostly an edge of absorption, by 0.65 eV on average, and was usually too narrow.", "The remaining notes are on the crystal's structure and ground state.", "The gap in r²SCAN is typically 20 to 30% too narrow, by our tests."], "values": {"refractive_index_at_long_wavelengths": 1.67, "electronic_permittivity": 2.78, "refractive_index_at_589_nm": 1.68, "refractive_index_at_589_nm_by_polarisation": {"across c": 1.67, "along c": 1.69}, "birefringence_at_long_wavelengths": 0.019, "birefringence_at_589_nm": 0.02, "abbe_number": 67, "onset_of_direct_absorption_at_1_per_μm_eV": 7.45, "onset_above_band_gap_eV": 0.51, "onset_of_direct_absorption_at_10_per_μm_eV": 8.05, "direct_absorption_at_589_nm_per_μm": 0, "efficiency_of_an_ideal_solar_cell_0.5_μm_thick_by_direct_absorption_percent": 0.0}, "structure": {"cell": {"a": 5.165, "c": 6.665}, "sites": [["Li", "4d", 0, 0.5, 0.25], ["Sr", "2a", 0, 0, 0], ["Si", "2b", 0, 0, 0.5], ["O", "8i", 0.1833, 0.1833, 0.3571]], "relaxed_in": "r²SCAN", "starting_structure": "a calculated one from the Alexandria database"}, "ground_state": {"method": "r²SCAN", "program": "dft", "energy_above_hull_meV_per_atom": 10, "magnetic_order": "none"}, "notes_on_the_results": {"notes": ["Every transition is moved up by 1.04 eV, which makes the least direct gap 7.41 eV, as in HSE06. The band gap in HSE06 is 6.94 eV, and without phonons nothing is absorbed between the two.", "The transition across r²SCAN's least direct gap, at Γ, is allowed: its Kane energy 2|p|²/m is 1.88 eV, as a mean over polarisations (2.8 across c and 0.00 along c). That is summed over the 2 transitions within about 0.03 eV of the lowest. Another strong transition lies only 0.06 eV higher, and isn't counted.", "The polarisations' onsets lie close together: their spread, from where one reaches 1 per μm to where all do, is 0.03 eV.", "Up to 14 eV, the mean ε₂, smoothed by 0.1 eV, has peaks of 4.6 at 10.2 eV, 3.3 at 11.3 eV and 2.8 at 12.4 eV.", "The remaining notes are on the crystal's structure and ground state.", "The crystal lies 10 meV per atom above another structure of this formula, one from the Materials Project in space group P3_121."]}, "run_times": {"this_property": ["HSE06 single point with band energies (8 atoms, 75 k-points, bands at 4 k-points): 17 s on 16 vCPUs (Intel Xeon).", "r²SCAN single point with independent-particle optics (8 atoms, 192 k-points, 48-point k-mesh for the optics, 50 bands, k·p interpolation between the k-points): 30 s on 4 vCPUs (Intel Xeon).", "r²SCAN single point with independent-particle optics (8 atoms, 192 k-points, 1 k-point for the optics, 21 empty bands): 10 s on 4 vCPUs (Intel Xeon).", "Together these used 7.2 vCPU-minutes."]}}